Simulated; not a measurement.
{"formula": "K2ReI2Br4", "space_group": "C2/m", "property": "electric field gradients and quadrupole couplings", "method": {"name": "r²SCAN+rVV10", "program": "dft", "known_error": "In our tests on 74 crystals, none a known magnet or with a U, 83 quadrupole couplings lay typically 10% from the measured ones, but small ones can be far off, and in four salts with nearly degenerate d orbitals Fe's Mössbauer splittings were mostly 1.6 to 3 times too large."}, "notes": ["The gradients are for atoms at rest. Vzz is the tensor's principal value of largest size. A coupling is the size of eQVzz/h, for the isotope's tabulated quadrupole moment Q (Stone, IAEA, INDC(NDS)-0833, 2021). The gradients are calculated with harder PAW data than usual, which can change the gradients at elements other than Re by about a tenth.", "Spin–orbit coupling is left out, which can move the gradients at and beside Re and I. In our tests it moved some heavy elements' by next to nothing, and Bi's in Bi₂Se₃ by over half.", "The gradients are those of the magnetic state, whose order, uneven filling of the orbitals or slight distortion can give a site a gradient or an asymmetry that the structure's symmetry forbids. Where it makes a site's atoms differ, the largest is given. An NQR line leaves out the hyperfine field of that order, which would split it.", "The remaining notes are on the crystal's structure and ground state.", "Without a U, the gap in r²SCAN+rVV10 of a compound with moments on an open d shell can be several times too narrow.", "With spin–orbit coupling a gap in r²SCAN+rVV10 is usually too narrow, so it needn't be nearer the real one than the gap without.", "The magnetic orders were compared without spin–orbit coupling, which is strong on Re, and can change which is lowest.", "r²SCAN+rVV10 can choose the wrong magnetic order, or give one to a crystal that really has none."], "structure": {"cell": {"a": 13.063, "b": 7.392, "c": 7.538, "beta": 124.43}, "sites": [["K", "4i", 0.2499, 0, 0.7846], ["Re", "2a", 0, 0, 0], ["I", "4i", 0.2488, 0, 0.3155], ["Br", "8j", 0.0326, 0.2401, 0.7991]], "relaxed_in": "r²SCAN+rVV10", "starting_structure": "a calculated one, made by putting other elements into a structure from the Materials Project or the Crystallography Open Database and relaxing it with the learned potential PET-OMat"}, "values": {"sites": {"K": {"Vzz_1e21_V_per_m2": 0.195, "asymmetry": 0.17, "isotope": "39K", "quadrupole_coupling_size_MHz": 0.284, "highest_NQR_line_MHz": 0.143}, "Re": {"Vzz_1e21_V_per_m2": 4.21, "asymmetry": 0.03, "Vzz_axis": "towards a neighbouring I", "isotope": "187Re", "quadrupole_coupling_size_MHz": 197, "highest_NQR_line_MHz": 59.2}, "I": {"Vzz_1e21_V_per_m2": 48.1, "asymmetry": 0.01, "isotope": "127I", "quadrupole_coupling_size_MHz": 801, "highest_NQR_line_MHz": 240}, "Br": {"Vzz_1e21_V_per_m2": 31.4, "asymmetry": 0.02, "isotope": "79Br", "quadrupole_coupling_size_MHz": 235, "highest_NQR_line_MHz": 117}}}, "ground_state": {"method": "r²SCAN+rVV10", "program": "dft", "energy_above_hull_meV_per_atom": 8, "magnetic_order": "antiferromagnetic"}, "notes_on_the_results": {"notes": ["By Löwdin's projections, Re's d orbitals hold 5.48 electrons, and dxy + dx²−y² − (dxz + dyz)/2 − dz² is −0.09, with z along the axis of Vzz. These counts move charge from anions to cations, so they compare only between sites with like neighbours, and to about 0.03 electron. A positive imbalance makes Vzz more positive, but uneven p orbitals, which aren't counted, often outweigh it."]}, "run_times": {"this_property": ["r²SCAN+rVV10 single point with electric field gradients (18 atoms, 64 k-points, spin-polarised, 800 eV cutoff): 5.1 min on 16 vCPUs (Intel Xeon).", "r²SCAN+rVV10 single point (18 atoms, 64 k-points, spin-polarised): 64 s on 16 vCPUs (Intel Xeon).", "Together these used 99 vCPU-minutes."]}}